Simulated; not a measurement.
{"formula": "CrSi2", "space_group": "P6_222", "property": "point defect", "of": {"defect": "Ga on Si's site"}, "method": {"name": "HSE06 supercell at one k-point, with the atoms held where r²SCAN left them after a search in PBEsol, and corrected for its size", "program": "VASP 6.6.1, with our DFT code for the band gap and the permittivities, and pydefect 0.10.1 for the correction", "known_error": "Only two deep acceptors' levels were checked, which were 0.06 and 0.13 eV deeper than measured."}, "notes": ["Charges from +1 to −1 were calculated, in a supercell of 72 atoms whose images lie 9.9 Å apart. There, at one mean-value k-point, away from Γ, VASP relaxed six defect structures with PBEsol, and then, with r²SCAN, the best at each charge that the defect held. A relaxation stops, often at its first step in the second functional, once it is predicted to gain under 4 meV more in the first or 8 meV in the second, and that gain is counted. One that runs out of steps may have up to 50 meV left. The size correction (after Kumagai and Oba) uses a static permittivity of 49 to 56 by axis.", "Only the nearest neighbours are listed, so longer bonds may be left out.", "The remaining notes are on the crystal's structure and ground state.", "A real form can lie above another if it is made at high pressure or temperature. DFT can also misrank two forms, as r²SCAN puts rutile above anatase, and hcp Co above bcc.", "r²SCAN puts the magnetic metals Cr, Fe and Co too low in energy beside many of their compounds, so one that has been made can seem unstable, most of all where that element is among its competing phases.", "In an intermetallic compound, boride, carbide or silicide of a transition metal, the gap in r²SCAN can be too wide as well as too narrow."], "caution": "Some of these results are doubtful; see the notes after them.", "values": {"host_band_gap_eV": 1.38, "stable_charges": [0, -1], "further_charges_may_be_stable": true, "transition_levels": [{"charges": "0/-1", "above_valence_band_eV": null, "below_conduction_band_eV": null}]}, "structure": {"cell": {"a": 4.365, "c": 6.314}, "sites": [["Cr", "3c", 0.5, 0, 0], ["Si", "6i", 0.1662, 0.3324, 0]], "relaxed_in": "r²SCAN", "starting_structure": "a measured one from the Crystallography Open Database"}, "ground_state": {"method": "r²SCAN", "program": "our DFT code", "energy_above_hull_meV_per_atom": 21, "magnetic_order": "none"}, "notes_on_the_results": {"notes": ["VASP then ran HSE06 on two of the defect's structures and on the perfect cell, with the atoms held. Those are the states that were stable in r²SCAN or might become so, and the hybrid hasn't tested any other charge. The valence-band top is the perfect cell's highest level, moved by r²SCAN's step from its k-point to the true top, and the gap of 1.4 eV is HSE06's by our DFT code.", "As the Fermi level rises through the gap, the defect's charge goes from 0 to −1. (0/−1) isn't settled: at a charge of 0, not every starting structure settled in the search for a distortion that traps its hole. It isn't known whether the defect can turn positive.", "Counting from the valence-band top, the study from r²SCAN's energies, in the same gap, has (0/−1) not settled.", "At a charge of −1, it has 5 Si at 2.47 to 2.53 Å and 5 Cr at 2.49 to 2.56 Å, where Si had 5 Cr at 2.45 to 2.52 Å and 5 Si at 2.45 to 2.52 Å.", "In HSE06 some of the charge is in a band at a charge of 0, so that state is left out.", "These further numbers aren't settled. A state at a charge of 0 isn't counted, since some of the charge is in a band. If it is counted, then by HSE06's own states, at 0 and −1, (0/−1) lies 0.18 eV above the valence-band top. The energy of so spread a hole depends on the cell. At its one k-point, the perfect crystal's highest filled level lies 0.13 eV below the valence-band top, and the hole gains up to 0.16 eV by exchange with itself.", "The remaining notes are on the crystal's structure and ground state.", "The crystal lies 21 meV per atom above another structure of this formula, one from the Materials Project in space group I4/mmm."]}, "run_times": {"this_property": ["Our DFT code, r²SCAN single point (9 atoms, 108 k-points): 5 s on 4 vCPUs (AMD EPYC).", "Our DFT code, HSE06 single point with band energies (9 atoms, 180 k-points, bands at 2 k-points): 39 s on 16 vCPUs (AMD EPYC).", "Our DFT code, r²SCAN single point with band energies (9 atoms, 245 k-points, bands at 4 k-points): 5 s on 4 vCPUs (AMD EPYC).", "Our DFT code, r²SCAN DFPT Γ-point phonons, permittivity and Born charges with their ground state (9 atoms, 486 k-points, 486-point k-mesh for the density and further k-points of its own for the field's response): 30 s on 16 vCPUs (AMD EPYC).", "pydefect, finite-size charge corrections, 6 runs: 2 to 3 s each on 4 vCPUs (AMD EPYC), summing to 15 s.", "Its runs, timed or not, include those on the perfect crystal, and the semilocal search for the defect's structures."]}}